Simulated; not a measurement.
{"formula": "Ag2GaAl", "space_group": "R3m", "property": "plasma frequency and Fermi velocity", "method": {"name": "r²SCAN", "program": "The DFT code and BoltzTraP2 26.3.1", "known_error": "In our tests on 28 metals, its plasma frequencies missed the measured ones by 13% in the median and were mostly too high, most of all in the magnets Fe and FeSn, at 1.7 and 2.6 times the measured."}, "notes": ["BoltzTraP2 interpolated the bands from 772 irreducible k-points. The sums over the Fermi surface are at 300 K, without spin–orbit coupling. The plasma frequency is Drude's, unscreened. All electrons are taken to have one mean free path λ, which isn't calculated. Correlations that make electrons heavier are left out."], "structure": {"cell": {"a": 2.945, "c": 26.734}, "sites": [["Ag", "3a", 0, 0, 0], ["Ag", "3a", 0, 0, 0.1624], ["Ga", "3a", 0, 0, 0.5812], ["Al", "3a", 0, 0, 0.4145]], "relaxed_in": "r²SCAN", "starting_structure": "a calculated one from the Alexandria database"}, "values": {"plasma_frequency_eV": 7.72, "rms_fermi_velocity_1e5_m_per_s": 11.5, "resistivity_times_mean_free_path_1e-16_ohm_m2": 9.96, "lowest_plasma_frequency_eV": 7.19, "highest_plasma_frequency_eV": 7.97, "resistivity_times_mean_free_path_along_best_axis_1e-16_ohm_m2": 9.04, "resistivity_times_mean_free_path_along_worst_axis_1e-16_ohm_m2": 12.5}, "ground_state": {"method": "r²SCAN", "program": "dft", "energy_above_hull_meV_per_atom": 57, "magnetic_order": "none"}, "notes_on_the_results": {"notes": ["The plasma frequency is 7.97 eV in the ab plane and 7.19 along c, with a root mean square of 7.72. On their own k-mesh, these sums have 0.29 states per eV and atom at the Fermi level.", "The resistivity times λ is 9.04 × 10⁻¹⁶ Ω m² in the ab plane and 12.5 along c, with a harmonic mean of 9.96.", "The remaining notes are on the crystal's structure and ground state.", "The crystal's relaxation began in space group Cm with 4 atoms in the primitive cell, and ended within 0.03 Å of the higher symmetry of space group R3m.", "Another structure of this formula, one from Alexandria in space group Pmm2, lies 19 meV per atom below the crystal."]}, "run_times": {"this_property": ["r²SCAN single point with band energies, 2 runs (4 atoms, 676 k-points): 20 s (bands at 322 k-points) and 30 s (bands at 320 k-points) on 4 vCPUs (Intel Xeon).", "r²SCAN single point with band energies (4 atoms, 676 k-points, bands at 772 k-points): 11 s on 16 vCPUs (Intel Xeon).", "BoltzTraP2, band interpolation and Boltzmann transport, 2 runs (4 atoms, 4 bands): 9 s (322 irreducible k-points) and 10 s (772 irreducible k-points) on 4 vCPUs (Intel Xeon).", "Together these used 7.5 vCPU-minutes."]}}